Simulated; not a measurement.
{"property": "migration barrier of a dopant or an impurity", "host": "SiC", "host_structure": "3C", "guest": "Cr", "defect": "interstitial Cr", "charge": 1, "unpaired_electrons": 5, "choice_of_charge": "A rough first look in r²SCAN tried the charges +3, +2, +1 and 0. This one was taken as the lowest of those over part of the gap. It needn't be the stable one at a given Fermi level.", "definition": "The highest point of the lowest path that was found on which the guest can travel without end in at least one direction, counted from the defect's lowest form (a form is a relaxed local minimum), at a fixed charge and spin. As for diffusion in equilibrium, the path needn't pass through that form, though a guest that starts there has to get out of it first. The guest may take a host atom's site while that atom stays beside it (within 3.3 Å for the lowest form, unless the path has a lower one, and about 4.7 Å on the way, or 0.3 Å more in the larger cell). It leaves out the energy to form the defect, and any trapping at others.", "method": "Plane-wave PAW DFT in our DFT code, on the host's r²SCAN lattice, with the supercell fixed and all atoms free. Forms were relaxed from many starts and joined by climbing-image elastic bands, in r²SCAN at 420 eV, in 128 sites with one mean-value k-point. The search then went on from its low forms and hops in 250 sites with one mean-value k-point. In all it took 210 relaxations and 133 bands in r²SCAN. r²SCAN's barrier is from single points on the deciding structures, at 520 eV with 2×2×2 k-points. HSE06's adds to each of those the change from r²SCAN to HSE06 in the 128-site cell, where both relaxed the forms and the bands. HSE06 had no search of its own. The number of unpaired electrons was held, and a path on which it changes could be lower. A charged cell has a uniform background, and no correction, which would nearly cancel in a barrier. There is no zero-point, thermal, spin–orbit or added dispersion term.", "known_errors": "Against measured barriers of interstitials, r²SCAN missed 13 in covalent semiconductors, mostly silicon, by 0.11 eV on average (at worst 0.75 too low); 5 of H, Li and He in TiO₂, SnO₂ and In₂O₃ by 0.42 eV on average (at worst 1.15 too low); and 10 loosely measured ones, most in nitrides, by 0.43 eV on average (at worst 1.15 too low). HSE06 did about as well. None was of a halogen or in HfO₂, ZrO₂ or Al₂O₃, and a measured barrier can include trapping or be along a harder direction. The search can miss a lower form or path. A second one, with other random starts and twice the effort, moved 3 of 97 barriers by over 0.1 eV. VASP, on the same structures, came within 0.02 eV of 18 r²SCAN barriers of closed-shell defects in hosts with a gap, on average, and 0.11 at worst.", "migration_barrier_eV": {"r2SCAN": 3.04, "HSE06": 2.9}, "r2SCAN_barrier_is_for_travel": "in all three dimensions", "directions": {"about": "These are r²SCAN's as relaxed, and those by extent count from form A. Directions and planes are in the conventional cell, and stand for their equivalents, which together may span more dimensions than one path does. All but the lowest had a lighter search, and so are upper bounds.", "r2SCAN_barriers_by_extent_of_travel_eV": {"in all three dimensions": 3.03}}, "path": {"about": "Structures and energies here are r²SCAN's as relaxed, before the final single points, and energies count from form A. A letter stands for all of a form's copies by symmetry, and a hop may be taken either way. Up to five of the lowest forms are listed, with those on the path. Other atoms than those named may lie well off their sites.", "forms": {"A": {"r2SCAN_energy_eV": 0.0, "is": "Cr between the sites. Nearest to the guest are 4 C at 1.98 Å and 6 Si at 2.33 Å."}, "B": {"r2SCAN_energy_eV": 2.49, "is": "Cr between the sites. Nearest to the guest are 4 Si at 2.15 Å and 6 C at 2.18 to 2.19 Å."}, "C": {"r2SCAN_energy_eV": 3.21, "is": "Cr on a site of Si, with a displaced Si atom 2.3 Å from it. Nearest to the guest are 2 C at 1.98 Å, 2 C at 2.21 to 2.22 Å and 1 Si at 2.26 Å."}}, "hops": [{"hop": 1, "between": ["A", "B"], "largest_moves": "Cr by 1.9 Å", "r2SCAN_energies_along_it_eV": [0.0, 1.37, 3.03, 2.79, 2.49], "is_the_highest": true}], "a_sequence_of_hops_that_repeats": [1, 1], "at_the_highest_saddle": "Nearest to the guest are 3 C at 2.01 Å and 3 Si at 2.11 Å."}, "other_spins_with_energies_over_this_lowest_form": [{"unpaired_electrons": 3, "lowest_form_eV": {"r2SCAN": 0.65, "HSE06": 0.78}, "top_of_its_path_eV": {"r2SCAN": 2.96, "HSE06": 2.93}}, {"unpaired_electrons": 1, "lowest_form_eV": {"r2SCAN_in_the_smaller_cell": 0.72}, "top_of_its_path_eV": {"r2SCAN_in_the_smaller_cell": 3.32}}], "r2SCAN_as_relaxed_by_sites_in_the_supercell_eV": {"128": 3.07, "250": 3.03, "128, for the larger cell's form and saddle": 3.07}, "structures": {"about": "The cells are the host's r²SCAN ones. The atoms are those within 4.5 Å of the guest, in Å from it, as r²SCAN relaxed them. The saddle needn't lie beside the lowest form.", "space_group": "F-43m (216)", "conventional_cell_ang": [[4.356, 0.0, 0.0], [0.0, 4.356, 0.0], [0.0, 0.0, 4.356]], "supercell_ang": [[0.0, 10.891, 10.891], [10.891, 0.0, 10.891], [10.891, 10.891, 0.0]], "lowest_form": ["Cr 0.00 0.00 0.00", "C -1.14 1.14 1.14", "C -1.14 -1.14 -1.14", "C 1.14 -1.14 1.14", "C 1.14 1.14 -1.14", "Si -2.33 0.00 0.00", "Si 0.00 0.00 2.33", "Si 0.00 2.33 0.00", "Si 0.00 0.00 -2.33", "Si 0.00 -2.33 0.00", "Si 2.33 0.00 0.00", "C -3.30 -1.11 1.11", "C -3.30 1.11 -1.11", "C -1.11 -1.11 3.30", "C -1.11 3.30 -1.11", "C -1.11 -3.30 1.11", "C 1.11 1.11 3.30", "C 1.11 3.30 1.11", "C 1.11 -1.11 -3.30", "C -1.11 1.11 -3.30", "C 1.11 -3.30 -1.11", "C 3.30 1.11 1.11", "C 3.30 -1.11 -1.11", "Si -2.18 -2.18 2.18", "Si -2.18 2.18 -2.18", "Si 2.18 2.18 2.18", "Si 2.18 -2.18 -2.18", "Si -2.21 2.21 2.21", "Si -2.21 -2.21 -2.21", "Si 2.21 -2.21 2.21", "Si 2.21 2.21 -2.21"], "highest_saddle": ["Cr 0.00 0.00 0.00", "C -0.40 -0.40 -1.93", "C -0.40 1.93 0.40", "C 1.93 -0.40 0.40", "Si -1.74 0.84 -0.84", "Si 0.84 -1.75 -0.83", "Si 0.84 0.83 1.75", "Si -1.45 -1.45 1.45", "C -2.59 -0.35 0.35", "C -0.35 -2.59 0.35", "C -0.35 -0.35 2.60", "Si 0.73 0.72 -2.93", "Si 0.73 2.93 -0.72", "Si 2.94 0.72 -0.72", "C 1.80 1.80 -1.80", "Si -1.48 -1.48 -2.95", "Si -1.48 2.95 1.48", "Si 2.95 -1.48 1.48", "C -2.64 1.91 -1.91", "C 1.91 -2.64 -1.91", "C 1.91 1.91 2.64", "Si -3.65 -1.46 -0.74", "Si -3.65 0.75 1.47", "Si -1.46 -3.65 -0.74", "Si -1.46 0.75 3.65", "Si 0.75 -3.66 1.47", "Si 0.75 -1.47 3.66", "C -2.55 -2.55 -1.82", "C -2.55 1.82 2.55", "C 1.83 -2.55 2.55", "C -2.53 -2.53 2.53", "Si -1.45 2.94 -2.94", "Si 2.95 -1.45 -2.94", "Si 2.95 2.94 1.45", "C -0.37 1.82 -4.00", "C -0.37 4.00 -1.82", "C 1.83 -0.37 -4.00", "C 1.83 4.00 0.37", "C 4.01 -0.37 -1.82", "C 4.01 1.82 0.37"]}, "warnings_in_any_run_including_those_set_aside": {"cutoff_below_recommended": "The cutoff of 420 eV is below the recommended 500 eV.", "changed_orbitals": "An atom's p, d or f electrons moved to other orbitals or atoms between two SCF runs.", "neb_end_point": "The last end point has a residual force of 0.165 eV/Å, so the barrier from this end point is underestimated.", "neb_electronic_states": "The barrier may be based on energies from two different electronic states.", "gap_may_close": "At image 1: The band gap may be spurious or overestimated because this calculation uses exact exchange with too few k-points."}, "run_times": ["a first look at one charge, with several r²SCAN relaxations side by side, in our DFT code (129 atoms): 370 s on 16 vCPUs (AMD EPYC).", "a stretch of the search, which is many r²SCAN relaxations and elastic bands, in our DFT code, 13 runs (129 to 251 atoms): 2,178 to 7,620 s each on 16 vCPUs (AMD EPYC, Intel Xeon).", "r²SCAN single point, in our DFT code, 10 runs (129 atoms): 15 to 83 s each on 16 vCPUs (AMD EPYC, Intel Xeon).", "r²SCAN single point, at the higher cutoff and on the finer mesh, in our DFT code, 5 runs (251 atoms): 265 to 479 s each on 16 vCPUs (AMD EPYC, Intel Xeon).", "relaxations in r²SCAN and then in HSE06, in our DFT code, 3 runs (129 atoms): 195 to 496 s each on 16 vCPUs (AMD EPYC, Intel Xeon).", "elastic bands in r²SCAN and then in HSE06, with their ends' relaxations, in our DFT code, 2 runs (129 atoms): 929 to 2,663 s each on 16 vCPUs (AMD EPYC, Intel Xeon).", "HSE06 single point, in our DFT code, 2 runs (129 atoms): 153 to 221 s each on 16 vCPUs (Intel Xeon)."]}